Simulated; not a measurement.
{"formula": "K2U3O8(TeO3)2", "space_group": "P-1", "property": "electronic permittivity and Born charges", "method": {"name": "HSE06 perturbation theory, with the ions held, on the structure from r²SCAN", "program": "dft", "known_error": "In our tests of HSE06 on 19 crystals without moments, the electronic permittivity was typically 2% from the measured one, and at worst 35% too low, but no tested crystal had Pa or a heavier actinide."}, "notes": ["The indices and the reflectance, at normal incidence, hold well below the gap and above the vibrations, and the polarisability is by Clausius and Mossotti's relation. A single permittivity is a mean over directions, and the single index and the reflectance follow from the mean electronic permittivity. The principal indices are listed lowest first, and the birefringence is their spread.", "Tensors have x along a and y in the plane of a and b, and a Born tensor is that of the atom at its site's listed position, with a row for each direction of the field. An element's sites are numbered in the structure's order.", "The structure's stability wasn't tested in HSE06.", "The values leave out spin–orbit coupling.", "The remaining notes are on the crystal's structure and ground state.", "Where empty 5f levels set the gap, that in r²SCAN can be far narrower than a hybrid functional's, and we haven't tested it against measurement.", "With spin–orbit coupling a gap in r²SCAN is usually too narrow, so it needn't be nearer the real one than the gap without."], "structure": {"cell": {"a": 6.918, "b": 7.005, "c": 7.995, "alpha": 101.92, "beta": 104.01, "gamma": 99.18}, "sites": [["K", "2i", 0.3973, 0.704, 0.8398], ["U", "1a", 0, 0, 0], ["U", "2i", 0.1673, 0.6015, 0.2377], ["Te", "2i", 0.3168, 0.1616, 0.4863], ["O", "2i", 0.0095, 0.681, 0.9758], ["O", "2i", 0.0513, 0.3971, 0.675], ["O", "2i", 0.1908, 0.9606, 0.2715], ["O", "2i", 0.2344, 0.0354, 0.933], ["O", "2i", 0.2637, 0.3575, 0.3646], ["O", "2i", 0.397, 0.6105, 0.1611], ["O", "2i", 0.4093, 0.8082, 0.5184]], "relaxed_in": "r²SCAN", "starting_structure": "a measured one from the Crystallography Open Database"}, "values": {"electronic_permittivity": 3.41, "refractive_index": 1.85, "principal_refractive_indices": [1.698, 1.883, 1.949], "birefringence": 0.25, "reflectance_below_the_gap": 0.088, "electronic_polarisability_Å3_per_formula_unit": 38.1, "electronic_permittivity_tensor": [[3.25, -0.17, 0.34], [-0.17, 3.73, 0.04], [0.34, 0.04, 3.25]], "born_charges_e": [{"site": "K", "mean": 1.27, "tensor": [[1.49, 0.05, -0.1], [0.07, 1.13, -0.02], [-0.16, -0.02, 1.2]]}, {"site": "U1", "mean": 5.5, "tensor": [[5.27, -0.53, 0.46], [-0.56, 6.63, -0.27], [0.26, -0.74, 4.6]]}, {"site": "U2", "mean": 5.92, "tensor": [[5.72, -0.04, 0.73], [-0.17, 6.48, -0.09], [0.67, 0.24, 5.57]]}, {"site": "Te", "mean": 3.68, "tensor": [[3.5, -0.72, 0.76], [-0.61, 4.2, 0.19], [1.25, 0.11, 3.35]]}, {"site": "O1", "mean": -2.71, "tensor": [[-0.96, 0.41, -0.95], [0.48, -4.24, -0.33], [-0.79, -0.47, -2.93]]}, {"site": "O2", "mean": -1.56, "tensor": [[-2.79, -0.15, 0.81], [0.08, -0.8, -0.09], [0.96, -0.01, -1.08]]}, {"site": "O3", "mean": -2.15, "tensor": [[-0.86, 0.16, -1.08], [0.23, -2.61, -0.83], [-0.65, -0.34, -2.98]]}, {"site": "O4", "mean": -1.43, "tensor": [[-2.51, -0.3, 0.42], [-0.33, -0.91, 0.09], [0.47, 0.1, -0.89]]}, {"site": "O5", "mean": -2.23, "tensor": [[-1.11, 1.12, -0.75], [0.76, -3.81, 1.55], [-0.45, 1.05, -1.76]]}, {"site": "O6", "mean": -1.54, "tensor": [[-2.62, -0.19, 0.43], [-0.47, -0.9, 0.1], [-0.06, -0.04, -1.09]]}, {"site": "O7", "mean": -2.01, "tensor": [[-2.49, -0.09, -0.49], [0.23, -1.85, -0.42], [-1.36, -0.24, -1.69]]}]}, "ground_state": {"method": "r²SCAN", "program": "dft", "energy_above_hull_meV_per_atom": 0, "magnetic_order": "none"}, "run_times": {"this_property": ["HSE06 single point (21 atoms, 18 k-points): 3.1 min on 16 vCPUs (Intel Xeon).", "HSE06 DFPT permittivity and Born charges with their ground state (21 atoms, 18 k-points): 11 min on 32 vCPUs (Intel Xeon).", "Together these used 6.6 vCPU-hours."]}}